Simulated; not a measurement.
{"material": "amorphous Zn₆₉Hf₂₆Si₅ oxide", "family": "amorphous oxide semiconductors", "design": {"base": "Zn", "second": "Hf", "second_percent": 26, "third": "Si", "third_percent": 5, "fourth": null, "fourth_percent": 0}, "nominal_atomic_percent": {"Hf": 11.26, "O": 56.71, "Si": 2.16, "Zn": 29.87}, "method": "The learned potential PET-MAD-S 1.6 cooled 6 melts of about 100 atoms (starting temperature 3700 to 4400 K) at 82 to 97 K/ps, with its pressure corrected to DFT's, to 45% of their starting temperature, and then to 300 K in a few ps. r²SCAN+rVV10 then relaxed each glass's atoms and volume at 0 K. Springs kept the hot anions from pairing. So fast a quench leaves more disorder than a real glass has, and the composition may really crystallise or unmix. VASP then calculated the cells in r²SCAN+rVV10 at one k-point, without spin. A cell counts as relaxed if no force is over 0.15 eV/Å. A learned potential proposes how the ions follow a strain or a field, and directions in which it slides are pinned. That can leave one cell's modulus a fifth too high. The moduli are Voigt's averages, an upper bound. Neighbours are counted within 1.32 times the cation's usual distance to its three nearest anions, and their means are over the cations. The mean bond length averages each kind of bond's median. The formation energy is from the elements' crystals and molecules, whose runs had their own cutoff and k-meshes, with no correction. The electrons' responses are plain r²SCAN's. The spectrum is of independent electrons on a finer mesh, with the empty bands raised by HSE06's shift. Tauc's line is fitted where α is 30,000 to 200,000 per cm, and no gap is given where it ends well below the cells' lowest transitions. The index is at 633 nm, from ε∞ in a finite field, with that spectrum's dispersion.", "check_against_measurements": {"summary": "Against measurements on dense films and bulk glasses of oxides and oxynitrides, this method's mean error, and its root-mean-square error in a change, were: density 1% low and 5% (45 cases); Young's modulus 18% low and 21% (29 cases); index 1% high and 3% (34 cases); dielectric constant κ 3% low and 37% (76 cases); Tauc gap 13% low and 23% (31 cases, and 1 with no value). Over amorphous materials of all sorts, they were 1% high and 2% for 50 bond lengths, and 1% high and 13% for 53 coordination numbers. No formation energy or thermal conductivity was compared.", "properties": {"density": {"bar": "met", "least_change_taken_as_resolved": "12%"}, "Young's modulus": {"bar": "missed, with an error in a change of 21% (23% among films), against a bar of 11% and 64% for predicting no change", "least_change_taken_as_resolved": "26%"}, "refractive index": {"bar": "missed, with an error in a change of 4.1% among films, against a bar of 3.5% and 19% for predicting no change", "least_change_taken_as_resolved": "7%"}, "dielectric constant κ": {"bar": "missed, with an error in a change of 37% (45% among films), against a bar of 15% and 90% for predicting no change", "least_change_taken_as_resolved": "57%"}, "mean bond length": {"bar": "missed, with an error in a change of 2.7% among films, against a bar of 2% and 22% for predicting no change", "least_change_taken_as_resolved": "4%"}, "mean coordination number": {"bar": "missed, with an error in a change of 13% (15% among films), against a bar of 10% and 69% for predicting no change", "least_change_taken_as_resolved": "17%"}}}, "density_g_per_cm3": {"mean": 6.621, "standard_error": 0.08, "cells": 6}, "youngs_modulus_gpa": {"mean": 96.419, "standard_error": 5.581, "cells": 6}, "refractive_index": {"mean": 1.978, "standard_error": 0.013, "cells": 4}, "static_dielectric_constant": {"mean": 14.707, "standard_error": 0.615, "cells": 4}, "mean_coordination": {"mean": 4.67, "standard_error": 0.041, "cells": 6}, "mean_bond_length_angstrom": {"mean": 2.008, "standard_error": 0.004, "cells": 6}, "formation_energy_ev_per_atom": {"mean": -2.348, "standard_error": 0.015, "cells": 6}, "reuss_lower_bound_on_youngs_modulus_gpa": 88.973, "neighbours": {"Hf": {"O": {"number": 5.985, "median_distance_angstrom": 2.095}}, "O": {"Hf": {"number": 1.19, "median_distance_angstrom": 2.095}, "Si": {"number": 0.152, "median_distance_angstrom": 1.637}, "Zn": {"number": 2.222, "median_distance_angstrom": 1.987}}, "Si": {"O": {"number": 4.0, "median_distance_angstrom": 1.637}}, "Zn": {"O": {"number": 4.222, "median_distance_angstrom": 1.987}}}, "notes_on_the_results": {"remarks": ["HSE06's highest filled and lowest empty levels at Γ, which may be a defect's, lie 3.32, 3.69, 3.76, 3.43 eV apart in the cells. It puts the six levels on each side of the gap 1.26 eV further apart, on average, than r²SCAN does.", "No Tauc gap is given, since the fitted line ends below the cells' lowest transitions.", "The cells' own indices are 1.985, 2.007, 1.943, 1.975, and those cells' mean density is 6.569 g/cm³."]}, "run_times": ["melt and quench on the learned potential PET-MAD-S 1.6 (with VASP's single points, to correct its pressure), 6 runs (99 to 102 atoms): 1,685 to 5,227 s each on 16 vCPUs (AMD EPYC, Intel Xeon).", "r²SCAN+rVV10 relaxation in VASP, 6 runs (99 to 102 atoms): 924 to 7,073 s each on 16 vCPUs (AMD EPYC, Intel Xeon).", "r²SCAN response to a field in VASP, 4 runs (99 to 102 atoms): 1,944 to 2,326 s each on 16 vCPUs (AMD EPYC).", "r²SCAN+rVV10 force constants in VASP, 4 runs (99 to 102 atoms): 1,090 to 2,326 s each on 16 vCPUs (AMD EPYC, Intel Xeon).", "r²SCAN+rVV10 elastic constants in VASP, 6 runs (99 to 102 atoms): 2,050 to 3,478 s each on 16 vCPUs (AMD EPYC, Intel Xeon).", "HSE06 levels in VASP, 4 runs (99 to 102 atoms): 217 to 319 s each on 16 vCPUs (AMD EPYC, Intel Xeon).", "r²SCAN optical spectrum in VASP, 4 runs (99 to 102 atoms): 1,742 to 2,259 s each on 16 vCPUs (AMD EPYC)."]}